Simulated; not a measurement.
{"formula": "Rb6At2Cl3", "space_group": "C2/m", "property": "electric field gradients and quadrupole couplings", "method": {"name": "r²SCAN+rVV10", "program": "dft", "known_error": "In our tests on 74 crystals, none a known magnet or with a U, 83 quadrupole couplings lay typically 10% from the measured ones, but small ones can be far off, and in four salts with nearly degenerate d orbitals Fe's Mössbauer splittings were mostly 1.6 to 3 times too large."}, "notes": ["The gradients are for atoms at rest. Vzz is the tensor's principal value of largest size. A coupling is the size of eQVzz/h, for the isotope's tabulated quadrupole moment Q (Stone, IAEA, INDC(NDS)-0833, 2021). A site's number counts its element's sites in the structure's order.", "Spin–orbit coupling is left out, which can move the gradients at and beside At. In our tests it moved some heavy elements' by next to nothing, and Bi's in Bi₂Se₃ by over half.", "We haven't compared a gradient at At with measurement, so the known error doesn't cover it.", "The gradients are those of the magnetic state, whose order, uneven filling of the orbitals or slight distortion can give a site a gradient or an asymmetry that the structure's symmetry forbids. Where it makes a site's atoms differ, the largest is given. An NQR line leaves out the hyperfine field of that order, which would split it.", "The remaining notes are on the crystal's structure and ground state.", "Nearly all the compounds of At from which the hull is built are copies of like elements' compounds, so a missing competing phase is likelier than usual.", "Spin–orbit coupling, left out unless a result names it, is strong in At. In our r²SCAN tests it raised four astatides' formation energies by 0.2 eV per At atom, lowered KAtF₄'s by as much, and narrowed the astatides' gaps by up to 0.9 eV."], "caution": "Some of these results are doubtful; see the notes after them.", "structure": {"cell": {"a": 8.475, "b": 14.669, "c": 8.595, "beta": 109.17}, "sites": [["Rb", "4i", 0.2716, 0, 0.2802], ["Rb", "8j", 0.2444, 0.1615, 0.7181], ["At", "4g", 0, 0.1666, 0], ["Cl", "2c", 0, 0, 0.5], ["Cl", "4h", 0, 0.3301, 0.5]], "relaxed_in": "r²SCAN+rVV10", "starting_structure": "a guess, made by putting other elements into another crystal's structure, with its cell estimated from like compounds, by learned potentials and a fit to DFT's volumes"}, "values": {"sites": {"Rb1": {"Vzz_1e21_V_per_m2": 2.04, "asymmetry": 0.38, "isotope": "87Rb", "quadrupole_coupling_size_MHz": 6.58, "highest_NQR_line_MHz": 3.37}, "Rb2": {"Vzz_1e21_V_per_m2": 1.97, "asymmetry": 0.31, "isotope": "87Rb", "quadrupole_coupling_size_MHz": 6.36, "highest_NQR_line_MHz": 3.23}, "At": {"Vzz_1e21_V_per_m2": 7.98, "asymmetry": 0.01}, "Cl1": {"Vzz_1e21_V_per_m2": 0.89, "asymmetry": 0.99, "isotope": "35Cl", "quadrupole_coupling_size_MHz": 1.76, "highest_NQR_line_MHz": 1.01}, "Cl2": {"Vzz_1e21_V_per_m2": -0.87, "asymmetry": 0.48, "Vzz_axis": "at 53° to its shortest bond (to Rb)", "isotope": "35Cl", "quadrupole_coupling_size_MHz": 1.72, "highest_NQR_line_MHz": 0.89}}}, "ground_state": {"method": "r²SCAN+rVV10", "program": "dft", "energy_above_hull_meV_per_atom": 53, "magnetic_order": "ferromagnetic", "kind_of_order_is_decided_in_this_method": false}, "notes_on_the_results": {"notes": ["By Löwdin's projections, Cl1's p orbital along the axis of Vzz holds 1.94 electrons, and the two across it 1.94 each on average; Cl2's p orbital along the axis of Vzz holds 1.95 electrons, and the two across it 1.94 each on average. These counts move charge from anions to cations, so they compare only between sites with like neighbours, and to about 0.03 electron. In our tests an imbalance of under 0.2 electron followed the gradient poorly.", "At Rb1, Rb2 and At, a coarser mesh of k-points may change the gradient by up to a quarter, or by 0.04 × 10²¹ V/m² where it is small.", "Where the asymmetry is near 1, Vzz's sign and axis say little.", "The remaining notes are on the crystal's structure and ground state.", "The magnetic order is undecided, since a rougher run with opposed spins, which are slight within the atomic spheres, ended near or below parallel spins and wasn't followed up. DFT often gives a metal weak moments that the real one lacks, so this one's may not be real.", "The ground state's bands, in r²SCAN+rVV10, touch or overlap only slightly, and that functional can close a real gap."]}, "run_times": {"this_property": ["r²SCAN+rVV10 single point with electric field gradients, 2 runs (11 atoms, spin-polarised): 87 s (192 k-points) and 2.4 min (448 k-points) on 16 vCPUs (Intel Xeon).", "r²SCAN+rVV10 single point (11 atoms, 192 k-points, spin-polarised): 79 s on 16 vCPUs (Intel Xeon).", "Together these used 83 vCPU-minutes."]}}